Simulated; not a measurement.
{"formula": "Sc5Mo2", "space_group": "I4/mmm", "property": "Bader charges", "method": {"name": "r²SCAN, with Bader's analysis of the density", "program": "our DFT code", "known_error": "In our tests on over 100 crystals, our DFT code's and VASP's mean charges of an element differed by 0.01 e in the median, and by about 0.3 e at most, in perchlorates, where our DFT code's match a calculation with all the electrons."}, "notes": ["A Bader charge is not an oxidation state: in a salt it's usually smaller, and in an alloy it also counts how the atoms share the space.", "Our own script averages the atoms' charges, and gives any maximum of the density on a bond between two like atoms of a non-metal or metalloid to those atoms.", "Electrons between the atoms, as in an electride, count as an atom's unless the density has a maximum there.", "The remaining notes are on the crystal's structure and ground state.", "r²SCAN can give a metal moments that are too large, or that the real one lacks, and can choose the wrong order."], "caution": "Some of these results are doubtful; see the notes after them.", "values": {"mean_charges_e": {"Sc": null, "Mo": -1.1}, "mean_basin_volumes_Å3": {"Sc": 19.7, "Mo": 24.1}, "electrons_outside_the_atoms_per_formula_unit": null}, "structure": {"cell": {"a": 3.235, "c": 29.313}, "sites": [["Sc", "2a", 0, 0, 0], ["Sc", "4e", 0, 0, 0.1659], ["Sc", "4e", 0, 0, 0.4207], ["Mo", "4e", 0, 0, 0.2735]], "relaxed_in": "r²SCAN", "starting_structure": "a calculated one from the Alexandria database"}, "ground_state": {"method": "r²SCAN", "program": "our DFT code", "energy_above_hull_meV_per_atom": 50, "magnetic_order": "antiferromagnetic", "kind_of_order_is_decided_in_this_method": false}, "notes_on_the_results": {"notes": ["The density has maxima away from the nuclei, whose 0.79 electrons per formula unit belong to no atom.", "Some are so faint that a small change of the density could remove them. Sc has +0.60 e with them and about +0.44 without, so its charge is not settled.", "The basins leave out 4% of the cell, where the density is under 0.001 electrons per bohr³ or belongs to no atom.", "The remaining notes are on the crystal's structure and ground state.", "The magnetic order is undecided, since the lowest states are too close to rank with confidence."]}, "run_times": {"this_property": ["Our DFT code, r²SCAN single point with Bader charges, 2 runs (14 atoms, 288 k-points, spin-polarised): 45 to 49 s each on 16 vCPUs (AMD EPYC)."]}}